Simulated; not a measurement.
{"formula": "Ra4NpN5", "space_group": "I4", "property": "spin–orbit splittings at the band edges", "method": {"name": "r²SCAN with spin–orbit coupling", "program": "dft", "known_error": "In our tests on 11 semiconductors with no atom heavier than tellurium, r²SCAN's split-off energies were typically 5% under the measured ones (in Carrier and Wei, arXiv:cond-mat/0403409), while its gaps are usually too narrow, and its spin splittings have had only one test against measurement (Sakano et al., arXiv:1205.3005)."}, "notes": ["The bands, and so the gap, were made self-consistent with spin–orbit coupling, with no atom moved.", "Coordinates of k are in the reciprocal axes of the conventional cell.", "The remaining notes are on the crystal's structure and ground state.", "Nearly all the compounds of Ra from which the hull is built are copies of like elements' compounds, so a missing competing phase is likelier than usual.", "With spin–orbit coupling a gap in r²SCAN is usually too narrow, so it needn't be nearer the real one than the gap without."], "caution": "Some of these results are doubtful; see the notes after them.", "structure": {"cell": {"a": 8.754, "c": 5.716}, "sites": [["Ra", "8c", 0.1011, 0.2963, 0], ["Np", "2a", 0, 0, 0.4844], ["N", "2a", 0, 0, 0.1025], ["N", "8c", 0.0813, 0.2211, 0.5038]], "relaxed_in": "r²SCAN", "starting_structure": "a guess, made by putting other elements into another crystal's structure, with its cell estimated from like compounds, by learned potentials and a fit to DFT's volumes"}, "values": {"r²SCAN_gap_without_the_coupling_eV": 0.58, "r²SCAN_gap_with_the_coupling_eV": 0.43, "valence_top_at": "near k = (0.48, 0.44, 0)", "conduction_bottom_at": "near k = (1, 0, 0.27)", "valence_spin_splitting_meV": 4, "valence_spin_splitting_coefficient_α_eV_Å": 0.07, "conduction_spin_splitting_meV": 18}, "ground_state": {"method": "r²SCAN", "program": "dft", "energy_above_hull_meV_per_atom": 36, "magnetic_order": "none"}, "notes_on_the_results": {"notes": ["r²SCAN's gap with the coupling, 0.43 eV, is well under HSE06's with spin–orbit coupling, 1.39, which can make the spin splittings many times too large.", "Without the coupling, neither edge is a threefold level that lies clear of the other bands, so no split-off energy is given.", "Spins at the valence edge: the band's two branches lie 4.0 meV apart. The edge lies 0.043 Å⁻¹ from the zone-boundary point k = (0.5, 0.5, 0), where time reversal makes them meet, and under 1 meV higher than the band there. Near that point they part by 2αk, with a linear coefficient α of 0.07 eV Å roughly along [1 −1 0] and under 0.05 across it. The spins point towards the point or away from it, in a radial pattern, one way where k lies roughly along [1 −3 0] and the other way where it lies across that. Their component along any one axis makes up at most 59% of their squared length, with each direction of k weighted by its splitting squared. The points that are equivalent to it, or nearly, have other axes, and over them all the share is 39%. Rashba's pattern makes up 5% of the spins' squared length, with the same weights.", "Spins at the conduction edge: the band's two branches lie 18 meV apart, with their spins along [0 0 1]. The edge is a valley away from the k-points at which time reversal makes them meet, so it has no linear coefficient. Of such points the band comes nearest to the edge at the zone-boundary point k = (1, 0, 0), 48 meV higher, near which its branches part by 2αk, with α of 0.10 eV Å across [0 0 1] and under 0.05 along it.", "The remaining notes are on the crystal's structure and ground state.", "At its size, the gap in r²SCAN is typically 20 to 40% too narrow, by our tests, and can be under half the real one."]}, "run_times": {"this_property": ["r²SCAN+SOC single point with band energies (10 atoms, 81 k-points, with a search for the band edges over many further k-points): 4.5 min on 16 vCPUs (Intel Xeon)."]}}